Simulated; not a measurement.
{"material": "amorphous Ga₀.₉La₀.₁O₁.₅ on GaN", "family": "amorphous insulators on GaN and silicon carbide", "design": {"channel": "GaN", "host": "Ga", "guest": "La", "share": 0.1, "nitrogen": 0}, "what": "one periodic stack of amorphous Ga₀.₉La₀.₁O₁.₅ and GaN(0001), with two interfaces", "formula": "Ga165La5H18N120O84", "method": "Quenched from the melt with the learned potential PET-MAD, and partly relaxed in r²SCAN with the channel's inner planes held. The barriers use this stack's line-up, HSE06 edges for the channel, and dielectric-dependent PBE0 edges for the vibrating glass. The channel is two mirrored halves, whose backs are capped with hydrogen and face each other across a gap.", "check_against_measurements": {"summary": "Barriers for holes were compared with 18 photoemission values from three groups, mostly of simple oxides on GaN. A change of insulator within one group's values was 0.63 eV off, against 1.03 eV for predicting no change, but among the metal oxides alone it was hardly better than predicting no change. Barriers for electrons failed the same check (1.6 eV off, no better than no change), and oxynitrides, the interface's own dipole and the other properties are unchecked.", "properties": {"barrier for holes": {"bar": "missed, with an error in a change of 0.63 eV, where 0.5 was allowed and predicting no change gives 1.03", "least_change_taken_as_resolved": "0.65 eV"}}, "failed": {"barrier for electrons": "an error in a change of 1.63 eV, against a bar of 0.50 and 1.60 for predicting no change"}}, "known_limit": "Against 12 measured cases on GaN and SiC, ten of this method's conduction edges were within about 0.8 eV, as often high as low. MgO's was about 3 eV too low, and that of an oxide of Al and Ti 1.5 eV too high. So a change in the barrier for electrons between insulators was no better than predicting none.", "caveats": ["By our own rule, a cell is partly crystallised if its cations' strongest Bragg peak is over half a perfect crystal's. Glassy ones have 0.15 to 0.4 of it, and some lie between.", "The hybrid's gaps of these glasses can miss those of real films by about 2 eV either way. Silica's is 9.9 eV against a measured 8.9 (Afanas'ev and Stesmans, 2000), and MgO's barriers on GaN are 2.3 eV for holes and 0.1 for electrons, against a measured 1.2 and 2.8 (Supardan and colleagues, 2019)."], "against_photoemission": "This very pair wasn't compared. In the check's Ga₂O₃ on GaN, the insulator's conduction edge over the channel's valence edge is 0.38 eV below one group's measured value, and the barrier for holes is within 0.1 eV of one group's measured value. This design may miss by another amount.", "quench_ps": 14.4, "partly_crystallised": false, "strongest_bragg_peak_of_the_cations": 0.254, "barriers_ev": {"electrons": 0.597, "holes": 1.168}, "r2scan_gap_at_one_k_point_ev": 2.348, "largest_force_left_ev_angstrom": 0.077, "structure_from_learned_potential": {"lattice_angstrom": [[9.567, 5.524, 0.0], [-9.567, 5.524, 0.0], [0.0, 0.0, 46.405]], "sites_fractional": [["Ga", 0.002, 0.503, 0.604], ["Ga", 0.1713, 0.8357, 0.6042], ["Ga", 0.9956, 0.9956, 0.6048], ["Ga", 0.1685, 0.3336, 0.6029], ["Ga", 0.3341, 0.6694, 0.6025], ["Ga", 0.3381, 0.1712, 0.6033], ["Ga", 0.5021, 0.5013, 0.6032], ["Ga", 0.6654, 0.8327, 0.604], ["Ga", 0.5064, 0.0059, 0.6048], ["Ga", 0.6705, 0.3373, 0.6066], ["Ga", 0.8364, 0.6695, 0.6057], ["Ga", 0.837, 0.1744, 0.6048], ["N", 0.1676, 0.6682, 0.5901], ["N", 0.3378, 0.004, 0.5908], ["N", 0.1665, 0.163, 0.591], ["N", 0.3357, 0.5022, 0.5901], ["N", 0.5019, 0.8372, 0.5907], ["N", 0.5037, 0.3364, 0.5905], ["N", 0.6691, 0.6682, 0.5905], ["N", 0.8315, 0.0025, 0.5914], ["N", 0.6696, 0.1722, 0.5909], ["N", 0.8355, 0.5027, 0.5914], ["N", 0.0037, 0.8339, 0.5908], ["N", 0.0032, 0.3377, 0.5899], ["Ga", 0.1662, 0.6666, 0.5483], ["Ga", 0.334, 0.0003, 0.5487], ["Ga", 0.1664, 0.1655, 0.5487], ["Ga", 0.3336, 0.5001, 0.5482], ["Ga", 0.5007, 0.8345, 0.5485], ["Ga", 0.5011, 0.3337, 0.5486], ["Ga", 0.6675, 0.667, 0.5486], ["Ga", 0.8331, 0.0007, 0.549], ["Ga", 0.6672, 0.1679, 0.549], ["Ga", 0.8333, 0.5002, 0.5492], ["Ga", 0.0003, 0.8331, 0.5489], ["Ga", 0.0, 0.3339, 0.5484], ["N", 0.0, 0.5, 0.5349], ["N", 0.1667, 0.8333, 0.5349], ["N", 0.0, 0.0, 0.5349], ["N", 0.1667, 0.3333, 0.5349], ["N", 0.3333, 0.6667, 0.5349], ["N", 0.3333, 0.1667, 0.5349], ["N", 0.5, 0.5, 0.5349], ["N", 0.6667, 0.8333, 0.5349], ["N", 0.5, 0.0, 0.5349], ["N", 0.6667, 0.3333, 0.5349], ["N", 0.8333, 0.6667, 0.5349], ["N", 0.8333, 0.1667, 0.5349], ["Ga", 0.0, 0.5, 0.4927], ["Ga", 0.1667, 0.8333, 0.4927], ["Ga", 0.0, 0.0, 0.4927], ["Ga", 0.1667, 0.3333, 0.4927], ["Ga", 0.3333, 0.6667, 0.4927], ["Ga", 0.3333, 0.1667, 0.4927], ["Ga", 0.5, 0.5, 0.4927], ["Ga", 0.6667, 0.8333, 0.4927], ["Ga", 0.5, 0.0, 0.4927], ["Ga", 0.6667, 0.3333, 0.4927], ["Ga", 0.8333, 0.6667, 0.4927], ["Ga", 0.8333, 0.1667, 0.4927], ["N", 0.1667, 0.6667, 0.4789], ["N", 0.3333, 1.0, 0.4789], ["N", 0.1667, 0.1667, 0.4789], ["N", 0.3333, 0.5, 0.4789], ["N", 0.5, 0.8333, 0.4789], ["N", 0.5, 0.3333, 0.4789], ["N", 0.6667, 0.6667, 0.4789], ["N", 0.8333, 1.0, 0.4789], ["N", 0.6667, 0.1667, 0.4789], ["N", 0.8333, 0.5, 0.4789], ["N", 0.0, 0.8333, 0.4789], ["N", 1.0, 0.3333, 0.4789], ["Ga", 0.1667, 0.6667, 0.4367], ["Ga", 0.3333, 1.0, 0.4367], ["Ga", 0.1667, 0.1667, 0.4367], ["Ga", 0.3333, 0.5, 0.4367], ["Ga", 0.5, 0.8333, 0.4367], ["Ga", 0.5, 0.3333, 0.4367], ["Ga", 0.6667, 0.6667, 0.4367], ["Ga", 0.8333, 1.0, 0.4367], ["Ga", 0.6667, 0.1667, 0.4367], ["Ga", 0.8333, 0.5, 0.4367], ["Ga", 0.0, 0.8333, 0.4367], ["Ga", 1.0, 0.3333, 0.4367], ["N", 0.0, 0.5, 0.4229], ["N", 0.1667, 0.8333, 0.4229], ["N", 0.0, 0.0, 0.4229], ["N", 0.1667, 0.3333, 0.4229], ["N", 0.3333, 0.6667, 0.4229], ["N", 0.3333, 0.1667, 0.4229], ["N", 0.5, 0.5, 0.4229], ["N", 0.6667, 0.8333, 0.4229], ["N", 0.5, 0.0, 0.4229], ["N", 0.6667, 0.3333, 0.4229], ["N", 0.8333, 0.6667, 0.4229], ["N", 0.8333, 0.1667, 0.4229], ["Ga", 0.0, 0.5, 0.3808], ["Ga", 0.1667, 0.8333, 0.3808], ["Ga", 0.0, 0.0, 0.3808], ["Ga", 0.1667, 0.3333, 0.3808], ["Ga", 0.3333, 0.6667, 0.3808], ["Ga", 0.3333, 0.1667, 0.3808], ["Ga", 0.5, 0.5, 0.3808], ["Ga", 0.6667, 0.8333, 0.3808], ["Ga", 0.5, 0.0, 0.3808], ["Ga", 0.6667, 0.3333, 0.3808], ["Ga", 0.8333, 0.6667, 0.3808], ["Ga", 0.8333, 0.1667, 0.3808], ["N", 0.1667, 0.6667, 0.367], ["N", 0.3333, 1.0, 0.367], ["N", 0.1667, 0.1667, 0.367], ["N", 0.3333, 0.5, 0.367], ["N", 0.5, 0.8333, 0.367], ["N", 0.5, 0.3333, 0.367], ["N", 0.6667, 0.6667, 0.367], ["N", 0.8333, 1.0, 0.367], ["N", 0.6667, 0.1667, 0.367], ["N", 0.8333, 0.5, 0.367], ["N", 0.0, 0.8333, 0.367], ["N", 1.0, 0.3333, 0.367], ["H", 0.3333, 1.0, 0.345], ["H", 0.1667, 0.1667, 0.345], ["H", 0.3333, 0.5, 0.345], ["H", 0.5, 0.8333, 0.345], ["H", 0.6667, 0.6667, 0.345], ["H", 0.6667, 0.1667, 0.345], ["H", 0.8333, 0.5, 0.345], ["H", 0.0, 0.8333, 0.345], ["H", 1.0, 0.3333, 0.345], ["Ga", 0.9973, 0.4899, 0.0003], ["Ga", 0.1692, 0.8227, 0.0009], ["Ga", 0.0052, 0.9956, 0.9991], ["Ga", 0.1659, 0.3251, 0.003], ["Ga", 0.3346, 0.6602, 0.0008], ["Ga", 0.3329, 0.1562, 0.9972], ["Ga", 0.496, 0.4928, 0.0007], ["Ga", 0.6727, 0.8336, 0.9996], ["Ga", 0.4988, 0.9943, 0.0025], ["Ga", 0.6662, 0.3279, 0.0012], ["Ga", 0.8305, 0.6556, 0.9978], ["Ga", 0.8333, 0.1635, 0.0023], ["N", 0.1662, 0.655, 0.0146], ["N", 0.3321, 0.9932, 0.0145], ["N", 0.1698, 0.1586, 0.0137], ["N", 0.3323, 0.4938, 0.015], ["N", 0.503, 0.8286, 0.0138], ["N", 0.4966, 0.3246, 0.0134], ["N", 0.6667, 0.6632, 0.0125], ["N", 0.8386, 0.9973, 0.0135], ["N", 0.6652, 0.1615, 0.0149], ["N", 0.8321, 0.4937, 0.0143], ["N", 0.999, 0.8242, 0.0121], ["N", 0.9999, 0.3265, 0.0154], ["Ga", 0.1665, 0.6648, 0.0562], ["Ga", 0.3329, 0.9999, 0.0561], ["Ga", 0.1675, 0.1649, 0.0558], ["Ga", 0.3335, 0.4996, 0.0565], ["Ga", 0.5005, 0.8324, 0.0561], ["Ga", 0.4988, 0.3314, 0.0556], ["Ga", 0.6671, 0.6662, 0.0552], ["Ga", 0.8344, 0.9995, 0.0559], ["Ga", 0.6666, 0.1666, 0.0566], ["Ga", 0.8334, 0.4997, 0.0559], ["Ga", 0.9995, 0.8317, 0.055], ["Ga", 0.0002, 0.3333, 0.0567], ["N", 0.0, 0.5, 0.0698], ["N", 0.1667, 0.8333, 0.0698], ["N", 0.0, 0.0, 0.0698], ["N", 0.1667, 0.3333, 0.0698], ["N", 0.3333, 0.6667, 0.0698], ["N", 0.3333, 0.1667, 0.0698], ["N", 0.5, 0.5, 0.0698], ["N", 0.6667, 0.8333, 0.0698], ["N", 0.5, 0.0, 0.0698], ["N", 0.6667, 0.3333, 0.0698], ["N", 0.8333, 0.6667, 0.0698], ["N", 0.8333, 0.1667, 0.0698], ["Ga", 0.0, 0.5, 0.1119], ["Ga", 0.1667, 0.8333, 0.1119], ["Ga", 0.0, 0.0, 0.1119], ["Ga", 0.1667, 0.3333, 0.1119], ["Ga", 0.3333, 0.6667, 0.1119], ["Ga", 0.3333, 0.1667, 0.1119], ["Ga", 0.5, 0.5, 0.1119], ["Ga", 0.6667, 0.8333, 0.1119], ["Ga", 0.5, 0.0, 0.1119], ["Ga", 0.6667, 0.3333, 0.1119], ["Ga", 0.8333, 0.6667, 0.1119], ["Ga", 0.8333, 0.1667, 0.1119], ["N", 0.1667, 0.6667, 0.1257], ["N", 0.3333, 1.0, 0.1257], ["N", 0.1667, 0.1667, 0.1257], ["N", 0.3333, 0.5, 0.1257], ["N", 0.5, 0.8333, 0.1257], ["N", 0.5, 0.3333, 0.1257], ["N", 0.6667, 0.6667, 0.1257], ["N", 0.8333, 1.0, 0.1257], ["N", 0.6667, 0.1667, 0.1257], ["N", 0.8333, 0.5, 0.1257], ["N", 0.0, 0.8333, 0.1257], ["N", 1.0, 0.3333, 0.1257], ["Ga", 0.1667, 0.6667, 0.1679], ["Ga", 0.3333, 1.0, 0.1679], ["Ga", 0.1667, 0.1667, 0.1679], ["Ga", 0.3333, 0.5, 0.1679], ["Ga", 0.5, 0.8333, 0.1679], ["Ga", 0.5, 0.3333, 0.1679], ["Ga", 0.6667, 0.6667, 0.1679], ["Ga", 0.8333, 1.0, 0.1679], ["Ga", 0.6667, 0.1667, 0.1679], ["Ga", 0.8333, 0.5, 0.1679], ["Ga", 0.0, 0.8333, 0.1679], ["Ga", 1.0, 0.3333, 0.1679], ["N", 0.0, 0.5, 0.1817], ["N", 0.1667, 0.8333, 0.1817], ["N", 0.0, 0.0, 0.1817], ["N", 0.1667, 0.3333, 0.1817], ["N", 0.3333, 0.6667, 0.1817], ["N", 0.3333, 0.1667, 0.1817], ["N", 0.5, 0.5, 0.1817], ["N", 0.6667, 0.8333, 0.1817], ["N", 0.5, 0.0, 0.1817], ["N", 0.6667, 0.3333, 0.1817], ["N", 0.8333, 0.6667, 0.1817], ["N", 0.8333, 0.1667, 0.1817], ["Ga", 0.0, 0.5, 0.2239], ["Ga", 0.1667, 0.8333, 0.2239], ["Ga", 0.0, 0.0, 0.2239], ["Ga", 0.1667, 0.3333, 0.2239], ["Ga", 0.3333, 0.6667, 0.2239], ["Ga", 0.3333, 0.1667, 0.2239], ["Ga", 0.5, 0.5, 0.2239], ["Ga", 0.6667, 0.8333, 0.2239], ["Ga", 0.5, 0.0, 0.2239], ["Ga", 0.6667, 0.3333, 0.2239], ["Ga", 0.8333, 0.6667, 0.2239], ["Ga", 0.8333, 0.1667, 0.2239], ["N", 0.1667, 0.6667, 0.2377], ["N", 0.3333, 1.0, 0.2377], ["N", 0.1667, 0.1667, 0.2377], ["N", 0.3333, 0.5, 0.2377], ["N", 0.5, 0.8333, 0.2377], ["N", 0.5, 0.3333, 0.2377], ["N", 0.6667, 0.6667, 0.2377], ["N", 0.8333, 1.0, 0.2377], ["N", 0.6667, 0.1667, 0.2377], ["N", 0.8333, 0.5, 0.2377], ["N", 0.0, 0.8333, 0.2377], ["N", 1.0, 0.3333, 0.2377], ["H", 0.3333, 1.0, 0.2596], ["H", 0.1667, 0.1667, 0.2596], ["H", 0.3333, 0.5, 0.2596], ["H", 0.5, 0.8333, 0.2596], ["H", 0.6667, 0.6667, 0.2596], ["H", 0.6667, 0.1667, 0.2596], ["H", 0.8333, 0.5, 0.2596], ["H", 0.0, 0.8333, 0.2596], ["H", 1.0, 0.3333, 0.2596], ["O", 0.6615, 0.0688, 0.745], ["O", 0.7621, 0.699, 0.6962], ["O", 0.134, 0.3432, 0.8646], ["O", 0.4795, 0.4674, 0.9611], ["Ga", 0.1605, 0.0519, 0.9318], ["Ga", 0.7757, 0.9795, 0.8426], ["Ga", 0.5449, 0.586, 0.8939], ["O", 0.8876, 0.841, 0.9112], ["Ga", 0.7126, 0.2002, 0.8771], ["Ga", 0.809, 0.8243, 0.6637], ["Ga", 0.1922, 0.3498, 0.8262], ["O", 0.4502, 0.8812, 0.7024], ["Ga", 0.8607, 0.9462, 0.7277], ["Ga", 0.3681, 0.6908, 0.8276], ["Ga", 0.2766, 0.8667, 0.7132], ["O", 0.3824, 0.6506, 0.9621], ["O", 0.8874, 0.3368, 0.7686], ["Ga", 0.2788, 0.7735, 0.7766], ["O", 0.5438, 0.1625, 0.8576], ["O", 0.3993, 0.9311, 0.7549], ["Ga", 0.9376, 0.926, 0.7912], ["O", 0.8377, 0.6837, 0.6449], ["O", 0.4584, 0.6189, 0.6976], ["Ga", 0.0248, 0.3481, 0.6597], ["Ga", 0.5039, 0.0356, 0.8272], ["Ga", 0.9424, 0.515, 0.8647], ["La", 0.4042, 0.2681, 0.8753], ["O", 0.1555, 0.8595, 0.7452], ["O", 0.3125, 0.1035, 0.9583], ["O", 0.3352, 0.1893, 0.752], ["Ga", 0.6149, 0.6225, 0.8296], ["O", 0.6048, 0.4665, 0.9075], ["O", 0.8243, 0.3831, 0.889], ["Ga", 0.2139, 0.5113, 0.886], ["O", 0.9815, 0.4651, 0.9615], ["O", 0.8553, 0.5731, 0.7388], ["Ga", 0.0213, 0.1633, 0.8818], ["O", 0.9924, 0.7952, 0.8004], ["O", 0.3773, 0.6899, 0.7583], ["O", 0.8351, 0.1456, 0.8623], ["Ga", 0.1879, 0.6584, 0.6641], ["Ga", 0.2817, 0.4585, 0.7064], ["O", 0.9069, 0.6748, 0.8605], ["O", 0.1552, 0.385, 0.7393], ["Ga", 0.0006, 0.3115, 0.9434], ["Ga", 0.353, 0.0064, 0.6584], ["O", 0.1984, 0.9217, 0.9151], ["Ga", 0.4919, 0.8359, 0.8835], ["O", 0.0334, 0.2828, 0.8015], ["O", 0.5076, 0.9957, 0.962], ["O", 0.6267, 0.1005, 0.9099], ["O", 0.6608, 0.8209, 0.7399], ["O", 0.8259, 0.1834, 0.9627], ["Ga", 0.5175, 0.8022, 0.941], ["O", 0.7949, 0.9502, 0.6909], ["O", 0.8981, 0.8435, 0.7553], ["O", 0.5957, 0.2906, 0.7525], ["O", 0.1287, 0.7132, 0.6956], ["O", 0.4156, 0.1093, 0.8007], ["Ga", 0.6178, 0.6588, 0.7203], ["Ga", 0.5087, 0.3532, 0.6624], ["Ga", 0.0303, 0.4618, 0.7963], ["O", 0.8458, 0.214, 0.6434], ["Ga", 0.8567, 0.9571, 0.9344], ["O", 0.0535, 0.0321, 0.7171], ["O", 0.6667, 0.3622, 0.6456], ["O", 0.3405, 0.6711, 0.6428], ["O", 0.644, 0.3107, 0.9606], ["O", 0.5735, 0.9282, 0.8499], ["O", 0.0926, 0.6352, 0.7763], ["O", 0.2121, 0.8374, 0.6431], ["O", 0.5109, 0.5014, 0.8581], ["Ga", 0.9706, 0.2967, 0.7247], ["O", 0.3004, 0.3696, 0.786], ["O", 0.7076, 0.5665, 0.8069], ["Ga", 0.531, 0.1137, 0.7683], ["O", 0.1854, 0.1672, 0.9011], ["O", 0.1392, 0.4656, 0.9231], ["O", 0.5936, 0.3894, 0.698], ["O", 0.9636, 0.0064, 0.8575], ["O", 0.3598, 0.1782, 0.6446], ["Ga", 0.9822, 0.7221, 0.7597], ["La", 0.6976, 0.0889, 0.6826], ["Ga", 0.4163, 0.5566, 0.7734], ["O", 0.9351, 0.1416, 0.9184], ["Ga", 0.1134, 0.2516, 0.7687], ["O", 0.3702, 0.6638, 0.8663], ["O", 0.1664, 0.494, 0.6848], ["O", 0.1112, 0.6074, 0.8817], ["Ga", 0.17, 0.0313, 0.7436], ["O", 0.3009, 0.0274, 0.6945], ["O", 0.2795, 0.2416, 0.8324], ["Ga", 0.3198, 0.202, 0.7952], ["O", 0.1618, 0.322, 0.9632], ["O", 0.8347, 0.3341, 0.7109], ["O", 0.1176, 0.0848, 0.7812], ["La", 0.1401, 0.1339, 0.674], ["O", 0.6463, 0.1091, 0.7995], ["O", 0.3315, 0.3249, 0.7001], ["Ga", 0.3109, 0.4709, 0.9438], ["O", 0.8187, 0.9889, 0.8026], ["Ga", 0.4703, 0.3336, 0.729], ["Ga", 0.8878, 0.826, 0.8726], ["La", 0.0366, 0.6483, 0.9279], ["O", 0.1523, 0.3122, 0.6416], ["O", 0.9281, 0.4942, 0.825], ["O", 0.9837, 0.2231, 0.6905], ["Ga", 0.6634, 0.1636, 0.9457], ["O", 0.2101, 0.5273, 0.8162], ["O", 0.5122, 0.5129, 0.7457], ["O", 0.5898, 0.7658, 0.906], ["O", 0.9269, 0.1311, 0.7497], ["O", 0.0196, 0.5139, 0.6448], ["Ga", 0.4809, 0.6496, 0.6588], ["O", 0.3606, 0.4815, 0.9059], ["O", 0.6442, 0.8022, 0.6445], ["La", 0.8471, 0.5459, 0.683], ["O", 0.01, 0.9986, 0.9588], ["O", 0.1994, 0.7932, 0.9634], ["O", 0.9663, 0.9686, 0.6439], ["Ga", 0.5232, 0.8704, 0.738], ["O", 0.3993, 0.8343, 0.9171], ["O", 0.4865, 0.4937, 0.6438], ["O", 0.3575, 0.84, 0.8135], ["O", 0.8093, 0.6151, 0.9588], ["O", 0.725, 0.7864, 0.851], ["O", 0.4948, 0.6542, 0.8076], ["Ga", 0.7822, 0.3881, 0.7456], ["Ga", 0.7934, 0.123, 0.7774], ["Ga", 0.8806, 0.6345, 0.8206], ["O", 0.6921, 0.8716, 0.9588], ["Ga", 0.3348, 0.9402, 0.9406], ["Ga", 0.6405, 0.4702, 0.9453], ["O", 0.5172, 0.0262, 0.6449]]}, "structure_after_r2scan": {"lattice_angstrom": [[9.567, 5.524, 0.0], [-9.567, 5.524, 0.0], [0.0, 0.0, 46.405]], "sites_fractional": [["Ga", 0.0004, 0.5049, 0.6037], ["Ga", 0.1705, 0.8373, 0.6038], ["Ga", 0.9947, 0.9976, 0.6054], ["Ga", 0.1669, 0.3359, 0.6031], ["Ga", 0.3322, 0.6707, 0.6027], ["Ga", 0.337, 0.1732, 0.6032], ["Ga", 0.5008, 0.5032, 0.6031], ["Ga", 0.6635, 0.8337, 0.6039], ["Ga", 0.5048, 0.0077, 0.6052], ["Ga", 0.6706, 0.3393, 0.6063], ["Ga", 0.8347, 0.6715, 0.6061], ["Ga", 0.8354, 0.1756, 0.6048], ["N", 0.1668, 0.6699, 0.5899], ["N", 0.3371, 0.0061, 0.5908], ["N", 0.1651, 0.1653, 0.5913], ["N", 0.3343, 0.5037, 0.5901], ["N", 0.5002, 0.839, 0.5907], ["N", 0.5029, 0.3381, 0.5905], ["N", 0.6678, 0.6697, 0.5904], ["N", 0.8304, 0.0035, 0.5915], ["N", 0.6681, 0.1732, 0.5908], ["N", 0.8346, 0.5055, 0.5912], ["N", 0.0026, 0.836, 0.591], ["N", 0.0018, 0.3393, 0.5898], ["Ga", 0.1662, 0.6668, 0.5482], ["Ga", 0.3342, 0.0007, 0.5487], ["Ga", 0.1661, 0.1658, 0.5489], ["Ga", 0.3335, 0.5003, 0.5483], ["Ga", 0.5005, 0.8347, 0.5487], ["Ga", 0.5011, 0.334, 0.5486], ["Ga", 0.6674, 0.6671, 0.5486], ["Ga", 0.833, 0.0008, 0.5492], ["Ga", 0.6669, 0.1679, 0.549], ["Ga", 0.8331, 0.5007, 0.5492], ["Ga", 0.0001, 0.8334, 0.5491], ["Ga", 0.9999, 0.3341, 0.5484], ["N", 0.0, 0.5, 0.5349], ["N", 0.1667, 0.8333, 0.5349], ["N", 0.0, 0.0, 0.5349], ["N", 0.1667, 0.3333, 0.5349], ["N", 0.3333, 0.6667, 0.5349], ["N", 0.3333, 0.1667, 0.5349], ["N", 0.5, 0.5, 0.5349], ["N", 0.6667, 0.8333, 0.5349], ["N", 0.5, 0.0, 0.5349], ["N", 0.6667, 0.3333, 0.5349], ["N", 0.8333, 0.6667, 0.5349], ["N", 0.8333, 0.1667, 0.5349], ["Ga", 0.0, 0.5, 0.4927], ["Ga", 0.1667, 0.8333, 0.4927], ["Ga", 0.0, 0.0, 0.4927], ["Ga", 0.1667, 0.3333, 0.4927], ["Ga", 0.3333, 0.6667, 0.4927], ["Ga", 0.3333, 0.1667, 0.4927], ["Ga", 0.5, 0.5, 0.4927], ["Ga", 0.6667, 0.8333, 0.4927], ["Ga", 0.5, 0.0, 0.4927], ["Ga", 0.6667, 0.3333, 0.4927], ["Ga", 0.8333, 0.6667, 0.4927], ["Ga", 0.8333, 0.1667, 0.4927], ["N", 0.1667, 0.6667, 0.4789], ["N", 0.3333, 1.0, 0.4789], ["N", 0.1667, 0.1667, 0.4789], ["N", 0.3333, 0.5, 0.4789], ["N", 0.5, 0.8333, 0.4789], ["N", 0.5, 0.3333, 0.4789], ["N", 0.6667, 0.6667, 0.4789], ["N", 0.8333, 1.0, 0.4789], ["N", 0.6667, 0.1667, 0.4789], ["N", 0.8333, 0.5, 0.4789], ["N", 0.0, 0.8333, 0.4789], ["N", 1.0, 0.3333, 0.4789], ["Ga", 0.1667, 0.6667, 0.4367], ["Ga", 0.3333, 1.0, 0.4367], ["Ga", 0.1667, 0.1667, 0.4367], ["Ga", 0.3333, 0.5, 0.4367], ["Ga", 0.5, 0.8333, 0.4367], ["Ga", 0.5, 0.3333, 0.4367], ["Ga", 0.6667, 0.6667, 0.4367], ["Ga", 0.8333, 1.0, 0.4367], ["Ga", 0.6667, 0.1667, 0.4367], ["Ga", 0.8333, 0.5, 0.4367], ["Ga", 0.0, 0.8333, 0.4367], ["Ga", 1.0, 0.3333, 0.4367], ["N", 0.0, 0.5, 0.4229], ["N", 0.1667, 0.8333, 0.4229], ["N", 0.0, 0.0, 0.4229], ["N", 0.1667, 0.3333, 0.4229], ["N", 0.3333, 0.6667, 0.4229], ["N", 0.3333, 0.1667, 0.4229], ["N", 0.5, 0.5, 0.4229], ["N", 0.6667, 0.8333, 0.4229], ["N", 0.5, 0.0, 0.4229], ["N", 0.6667, 0.3333, 0.4229], ["N", 0.8333, 0.6667, 0.4229], ["N", 0.8333, 0.1667, 0.4229], ["Ga", 0.0, 0.5, 0.3808], ["Ga", 0.1667, 0.8333, 0.3808], ["Ga", 0.0, 0.0, 0.3808], ["Ga", 0.1667, 0.3333, 0.3808], ["Ga", 0.3333, 0.6667, 0.3808], ["Ga", 0.3333, 0.1667, 0.3808], ["Ga", 0.5, 0.5, 0.3808], ["Ga", 0.6667, 0.8333, 0.3808], ["Ga", 0.5, 0.0, 0.3808], ["Ga", 0.6667, 0.3333, 0.3808], ["Ga", 0.8333, 0.6667, 0.3808], ["Ga", 0.8333, 0.1667, 0.3808], ["N", 0.1667, 0.6667, 0.367], ["N", 0.3333, 1.0, 0.367], ["N", 0.1667, 0.1667, 0.367], ["N", 0.3333, 0.5, 0.367], ["N", 0.5, 0.8333, 0.367], ["N", 0.5, 0.3333, 0.367], ["N", 0.6667, 0.6667, 0.367], ["N", 0.8333, 1.0, 0.367], ["N", 0.6667, 0.1667, 0.367], ["N", 0.8333, 0.5, 0.367], ["N", 0.0, 0.8333, 0.367], ["N", 1.0, 0.3333, 0.367], ["H", 0.3333, 1.0, 0.345], ["H", 0.1667, 0.1667, 0.345], ["H", 0.3333, 0.5, 0.345], ["H", 0.5, 0.8333, 0.345], ["H", 0.6667, 0.6667, 0.345], ["H", 0.6667, 0.1667, 0.345], ["H", 0.8333, 0.5, 0.345], ["H", 0.0, 0.8333, 0.345], ["H", 1.0, 0.3333, 0.345], ["Ga", 0.9957, 0.4923, 0.0007], ["Ga", 0.168, 0.8252, 0.0014], ["Ga", 0.003, 0.9994, 0.9992], ["Ga", 0.1655, 0.3285, 0.0025], ["Ga", 0.3341, 0.664, 0.0009], ["Ga", 0.3307, 0.1581, 0.9968], ["Ga", 0.4948, 0.4955, 0.0005], ["Ga", 0.6709, 0.8366, 0.9994], ["Ga", 0.4981, 0.9972, 0.0025], ["Ga", 0.6648, 0.3311, 0.0005], ["Ga", 0.8295, 0.659, 0.9979], ["Ga", 0.8319, 0.1656, 0.002], ["N", 0.1651, 0.6571, 0.0148], ["N", 0.3317, 0.9965, 0.0144], ["N", 0.1693, 0.1622, 0.0135], ["N", 0.3318, 0.497, 0.0149], ["N", 0.5021, 0.8319, 0.014], ["N", 0.4953, 0.3269, 0.0131], ["N", 0.6656, 0.6661, 0.0124], ["N", 0.8367, 0.9997, 0.0138], ["N", 0.6645, 0.1652, 0.0146], ["N", 0.8304, 0.4963, 0.0143], ["N", 0.998, 0.828, 0.012], ["N", 0.9989, 0.3284, 0.0153], ["Ga", 0.1664, 0.665, 0.0563], ["Ga", 0.333, 0.0005, 0.0561], ["Ga", 0.1676, 0.1657, 0.0556], ["Ga", 0.3334, 0.4999, 0.0564], ["Ga", 0.5005, 0.833, 0.0561], ["Ga", 0.4986, 0.3316, 0.0553], ["Ga", 0.6669, 0.6667, 0.0552], ["Ga", 0.8341, 0.9999, 0.0559], ["Ga", 0.6665, 0.1672, 0.0565], ["Ga", 0.8329, 0.4999, 0.0559], ["Ga", 0.9991, 0.8322, 0.0551], ["Ga", 0.0001, 0.3333, 0.0566], ["N", 0.0, 0.5, 0.0698], ["N", 0.1667, 0.8333, 0.0698], ["N", 0.0, 0.0, 0.0698], ["N", 0.1667, 0.3333, 0.0698], ["N", 0.3333, 0.6667, 0.0698], ["N", 0.3333, 0.1667, 0.0698], ["N", 0.5, 0.5, 0.0698], ["N", 0.6667, 0.8333, 0.0698], ["N", 0.5, 0.0, 0.0698], ["N", 0.6667, 0.3333, 0.0698], ["N", 0.8333, 0.6667, 0.0698], ["N", 0.8333, 0.1667, 0.0698], ["Ga", 0.0, 0.5, 0.1119], ["Ga", 0.1667, 0.8333, 0.1119], ["Ga", 0.0, 0.0, 0.1119], ["Ga", 0.1667, 0.3333, 0.1119], ["Ga", 0.3333, 0.6667, 0.1119], ["Ga", 0.3333, 0.1667, 0.1119], ["Ga", 0.5, 0.5, 0.1119], ["Ga", 0.6667, 0.8333, 0.1119], ["Ga", 0.5, 0.0, 0.1119], ["Ga", 0.6667, 0.3333, 0.1119], ["Ga", 0.8333, 0.6667, 0.1119], ["Ga", 0.8333, 0.1667, 0.1119], ["N", 0.1667, 0.6667, 0.1257], ["N", 0.3333, 1.0, 0.1257], ["N", 0.1667, 0.1667, 0.1257], ["N", 0.3333, 0.5, 0.1257], ["N", 0.5, 0.8333, 0.1257], ["N", 0.5, 0.3333, 0.1257], ["N", 0.6667, 0.6667, 0.1257], ["N", 0.8333, 1.0, 0.1257], ["N", 0.6667, 0.1667, 0.1257], ["N", 0.8333, 0.5, 0.1257], ["N", 0.0, 0.8333, 0.1257], ["N", 1.0, 0.3333, 0.1257], ["Ga", 0.1667, 0.6667, 0.1679], ["Ga", 0.3333, 1.0, 0.1679], ["Ga", 0.1667, 0.1667, 0.1679], ["Ga", 0.3333, 0.5, 0.1679], ["Ga", 0.5, 0.8333, 0.1679], ["Ga", 0.5, 0.3333, 0.1679], ["Ga", 0.6667, 0.6667, 0.1679], ["Ga", 0.8333, 1.0, 0.1679], ["Ga", 0.6667, 0.1667, 0.1679], ["Ga", 0.8333, 0.5, 0.1679], ["Ga", 0.0, 0.8333, 0.1679], ["Ga", 1.0, 0.3333, 0.1679], ["N", 0.0, 0.5, 0.1817], ["N", 0.1667, 0.8333, 0.1817], ["N", 0.0, 0.0, 0.1817], ["N", 0.1667, 0.3333, 0.1817], ["N", 0.3333, 0.6667, 0.1817], ["N", 0.3333, 0.1667, 0.1817], ["N", 0.5, 0.5, 0.1817], ["N", 0.6667, 0.8333, 0.1817], ["N", 0.5, 0.0, 0.1817], ["N", 0.6667, 0.3333, 0.1817], ["N", 0.8333, 0.6667, 0.1817], ["N", 0.8333, 0.1667, 0.1817], ["Ga", 0.0, 0.5, 0.2239], ["Ga", 0.1667, 0.8333, 0.2239], ["Ga", 0.0, 0.0, 0.2239], ["Ga", 0.1667, 0.3333, 0.2239], ["Ga", 0.3333, 0.6667, 0.2239], ["Ga", 0.3333, 0.1667, 0.2239], ["Ga", 0.5, 0.5, 0.2239], ["Ga", 0.6667, 0.8333, 0.2239], ["Ga", 0.5, 0.0, 0.2239], ["Ga", 0.6667, 0.3333, 0.2239], ["Ga", 0.8333, 0.6667, 0.2239], ["Ga", 0.8333, 0.1667, 0.2239], ["N", 0.1667, 0.6667, 0.2377], ["N", 0.3333, 1.0, 0.2377], ["N", 0.1667, 0.1667, 0.2377], ["N", 0.3333, 0.5, 0.2377], ["N", 0.5, 0.8333, 0.2377], ["N", 0.5, 0.3333, 0.2377], ["N", 0.6667, 0.6667, 0.2377], ["N", 0.8333, 1.0, 0.2377], ["N", 0.6667, 0.1667, 0.2377], ["N", 0.8333, 0.5, 0.2377], ["N", 0.0, 0.8333, 0.2377], ["N", 1.0, 0.3333, 0.2377], ["H", 0.3333, 1.0, 0.2596], ["H", 0.1667, 0.1667, 0.2596], ["H", 0.3333, 0.5, 0.2596], ["H", 0.5, 0.8333, 0.2596], ["H", 0.6667, 0.6667, 0.2596], ["H", 0.6667, 0.1667, 0.2596], ["H", 0.8333, 0.5, 0.2596], ["H", 0.0, 0.8333, 0.2596], ["H", 1.0, 0.3333, 0.2596], ["O", 0.6456, 0.0833, 0.7442], ["O", 0.7514, 0.7081, 0.6963], ["O", 0.1296, 0.3605, 0.8655], ["O", 0.4777, 0.4736, 0.9608], ["Ga", 0.1442, 0.0531, 0.9307], ["Ga", 0.7696, 0.0003, 0.8423], ["Ga", 0.5429, 0.6064, 0.8945], ["O", 0.8906, 0.8769, 0.911], ["Ga", 0.7058, 0.2134, 0.8771], ["Ga", 0.8053, 0.8342, 0.6639], ["Ga", 0.1842, 0.3688, 0.8268], ["O", 0.4251, 0.8854, 0.7029], ["Ga", 0.8508, 0.9633, 0.7278], ["Ga", 0.3614, 0.7078, 0.8286], ["Ga", 0.252, 0.8707, 0.7128], ["O", 0.3831, 0.6623, 0.9621], ["O", 0.8728, 0.3503, 0.7705], ["Ga", 0.2687, 0.7853, 0.7779], ["O", 0.5355, 0.1778, 0.8586], ["O", 0.3846, 0.9438, 0.7565], ["Ga", 0.9261, 0.9438, 0.7915], ["O", 0.8338, 0.6916, 0.645], ["O", 0.4512, 0.6288, 0.6977], ["Ga", 0.0201, 0.3568, 0.6596], ["Ga", 0.4925, 0.0503, 0.8278], ["Ga", 0.9297, 0.5298, 0.8653], ["La", 0.403, 0.2906, 0.8747], ["O", 0.1381, 0.8709, 0.7442], ["O", 0.3043, 0.1051, 0.9575], ["O", 0.3304, 0.1932, 0.7528], ["Ga", 0.6114, 0.6454, 0.8297], ["O", 0.6086, 0.4903, 0.9072], ["O", 0.8102, 0.3962, 0.8893], ["Ga", 0.21, 0.5285, 0.8865], ["O", 0.9738, 0.4672, 0.9619], ["O", 0.8459, 0.5877, 0.7395], ["Ga", 0.0227, 0.1795, 0.8816], ["O", 0.9848, 0.8158, 0.8007], ["O", 0.3655, 0.702, 0.7587], ["O", 0.8304, 0.1667, 0.8612], ["Ga", 0.1826, 0.6656, 0.664], ["Ga", 0.2735, 0.4755, 0.7087], ["O", 0.9, 0.6943, 0.8614], ["O", 0.1412, 0.4047, 0.7406], ["Ga", 0.0019, 0.3257, 0.9434], ["Ga", 0.3492, 0.0105, 0.6588], ["O", 0.1759, 0.9163, 0.9164], ["Ga", 0.4881, 0.8559, 0.8843], ["O", 0.0263, 0.3016, 0.8026], ["O", 0.5051, 0.9997, 0.9618], ["O", 0.6288, 0.1039, 0.9094], ["O", 0.6483, 0.8395, 0.7391], ["O", 0.823, 0.1848, 0.9624], ["Ga", 0.5112, 0.8224, 0.9419], ["O", 0.7868, 0.9613, 0.6904], ["O", 0.8847, 0.8591, 0.7558], ["O", 0.5868, 0.3085, 0.7536], ["O", 0.1087, 0.7177, 0.6941], ["O", 0.4025, 0.1248, 0.8025], ["Ga", 0.6104, 0.6761, 0.7208], ["Ga", 0.5108, 0.3567, 0.6611], ["Ga", 0.0194, 0.4769, 0.7973], ["O", 0.8422, 0.2188, 0.643], ["Ga", 0.8511, 0.9828, 0.9354], ["O", 0.0431, 0.0463, 0.7175], ["O", 0.6691, 0.3686, 0.6452], ["O", 0.3351, 0.6715, 0.6428], ["O", 0.6416, 0.3163, 0.9597], ["O", 0.566, 0.9457, 0.8503], ["O", 0.0812, 0.6503, 0.7772], ["O", 0.2136, 0.8413, 0.6426], ["O", 0.5099, 0.525, 0.8583], ["Ga", 0.9621, 0.3121, 0.7246], ["O", 0.2918, 0.3838, 0.7848], ["O", 0.7042, 0.5896, 0.807], ["Ga", 0.512, 0.1288, 0.769], ["O", 0.182, 0.1747, 0.9005], ["O", 0.1416, 0.4867, 0.9239], ["O", 0.5777, 0.3891, 0.6978], ["O", 0.9607, 0.0268, 0.8564], ["O", 0.3579, 0.1833, 0.6444], ["Ga", 0.9693, 0.7373, 0.7607], ["La", 0.6943, 0.1039, 0.6829], ["Ga", 0.4098, 0.5726, 0.774], ["O", 0.9372, 0.1655, 0.9177], ["Ga", 0.1007, 0.2694, 0.7694], ["O", 0.364, 0.6819, 0.8673], ["O", 0.1597, 0.5048, 0.6852], ["O", 0.0996, 0.6165, 0.8819], ["Ga", 0.1584, 0.0456, 0.7444], ["O", 0.2847, 0.0329, 0.6935], ["O", 0.2731, 0.2633, 0.8326], ["Ga", 0.3072, 0.2168, 0.7956], ["O", 0.1625, 0.3354, 0.9628], ["O", 0.8258, 0.3495, 0.7119], ["O", 0.1065, 0.1025, 0.7811], ["La", 0.1392, 0.1475, 0.675], ["O", 0.6299, 0.1215, 0.7993], ["O", 0.3119, 0.3339, 0.7046], ["Ga", 0.3122, 0.4847, 0.9437], ["O", 0.8068, 0.0069, 0.8023], ["Ga", 0.46, 0.3471, 0.7299], ["Ga", 0.8839, 0.8483, 0.8727], ["La", 0.0341, 0.6549, 0.9286], ["O", 0.149, 0.3213, 0.6419], ["O", 0.919, 0.5127, 0.8257], ["O", 0.9729, 0.2346, 0.6908], ["Ga", 0.6614, 0.1683, 0.9453], ["O", 0.2034, 0.5452, 0.8168], ["O", 0.5069, 0.5297, 0.7463], ["O", 0.5835, 0.7844, 0.9067], ["O", 0.914, 0.1478, 0.7496], ["O", 0.0159, 0.5198, 0.6442], ["Ga", 0.4761, 0.6507, 0.6588], ["O", 0.3583, 0.4925, 0.9057], ["O", 0.6393, 0.8029, 0.6441], ["La", 0.8446, 0.5604, 0.6843], ["O", 0.0043, 0.0164, 0.9592], ["O", 0.1981, 0.7971, 0.9641], ["O", 0.9658, 0.9778, 0.6446], ["Ga", 0.5066, 0.8851, 0.7383], ["O", 0.3883, 0.8474, 0.9172], ["O", 0.4828, 0.4955, 0.6436], ["O", 0.3464, 0.8544, 0.8146], ["O", 0.8088, 0.6217, 0.9587], ["O", 0.7208, 0.8088, 0.8512], ["O", 0.4874, 0.672, 0.808], ["Ga", 0.7725, 0.4029, 0.7468], ["Ga", 0.7755, 0.137, 0.7767], ["Ga", 0.8759, 0.6559, 0.8215], ["O", 0.6878, 0.883, 0.9593], ["Ga", 0.3225, 0.9473, 0.941], ["Ga", 0.6394, 0.4794, 0.9448], ["O", 0.5149, 0.0336, 0.6452]]}, "definitions": "The barrier for holes is the channel's valence edge less the insulator's, and that for electrons is the insulator's conduction edge less the channel's. By our own rule, the glass's valence edge passes over one filled level for every 20 anions, which in oxides usually puts it 0.2 to 0.7 eV under the highest, and with nitrogen can put it further. Its conduction edge passes over up to as many empty levels that are spread over fewer than ten atoms.", "run_times": ["r²SCAN and HSE06 on the channel's crystal (4 atoms): 11 s on 16 vCPUs (Intel Xeon).", "melt, quench and vibrations of the glass with PET-MAD, 6 runs (120 atoms): 1,755 to 3,401 s each on 4 vCPUs (AMD EPYC, Intel Xeon).", "r²SCAN relaxation of the glass in the DFT code, 6 runs (120 atoms): 153 to 1,069 s each on 16 vCPUs (AMD EPYC, Intel Xeon).", "levels of the glass in the DFT code, once with HSE06 and twice with dielectric-dependent PBE0, 6 runs (120 atoms): 466 to 1,657 s each on 16 vCPUs (AMD EPYC, Intel Xeon).", "melt and quench of the insulator on the channel with PET-MAD, 10 runs (302 atoms): 784 to 2,167 s each on 16 vCPUs (AMD EPYC, Intel Xeon).", "r²SCAN relaxation of the stack in the DFT code, 10 runs (392 atoms): 313 to 996 s each on 16 vCPUs (AMD EPYC, Intel Xeon)."]}